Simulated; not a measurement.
{"formula": "Ca3Ga2As4", "space_group": "Pnnm", "property": "surface energy and band edges", "of": {"face": "(0 1 0)", "termination": "Ca, with As at 0.49 Å beneath it as cut"}, "method": {"name": "r²SCAN on a slab, with HSE06 for the band edges that are marked so", "program": "dft", "known_error": "In our tests on ten faces, ionisation energies were on average 0.4 eV off in HSE06 and 0.8 in r²SCAN, and up to 1.1 and 1.7 too low (MgO), and seven faces' affinities 0.3 and 0.4 eV off on average, and up to 0.9 and 1.2; the surface energy is untested."}, "notes": ["The cut breaks 14.6 Ca–As (3.01 Å) bonds per nm², for the two new faces together.", "The slab is bare and stoichiometric. A learned potential (PET-OMat) chose its cut and starting positions, from which r²SCAN relaxed it, with its middle held. A reconstruction may have been missed."], "caution": "The crystal's structure or ground state is in some doubt; see the notes after the results.", "values": {"surface_energy_J_per_m2": 0.8, "ionisation_energy_eV": 2.92, "electron_affinity_eV": 2.33, "ionisation_energy_hse06_eV": 3.06, "electron_affinity_hse06_eV": 2.23, "gap_at_face_eV": 0.59, "tensile_surface_stress_averaged_over_directions_N_per_m": 0.2, "outer_atoms_move_out_from_slab_middle_A": {"Ca": -0.24}}, "structure": {"cell": {"a": 6.591, "b": 15.734, "c": 4.156}, "sites": [["Ca", "2a", 0, 0, 0], ["Ca", "4g", 0.2853, 0.1966, 0], ["Ga", "4g", 0.1329, 0.4142, 0], ["As", "4g", 0.2432, 0.8343, 0], ["As", "4g", 0.2379, 0.5665, 0]], "relaxed_in": "r²SCAN", "starting_structure": "a calculated one from the Alexandria database", "slab": {"atoms": 36, "thickness_A": 31.5, "surface_cell": {"a": 4.16, "b": 6.59, "gamma": 90.0}}}, "ground_state": {"method": "r²SCAN", "program": "dft", "energy_above_hull_meV_per_atom": 0, "magnetic_order": "none"}, "notes_on_the_results": {"notes": ["The remaining notes are on the crystal's structure and ground state.", "Learned potentials relaxed some other structures of this formula and put them higher, and DFT didn't calculate them, so one may still be lower.", "At its size, the gap in r²SCAN is typically 20 to 40% too narrow, by our tests, and can be under half the real one."]}, "run_times": {"this_property": ["The learned potential PET-OMat, first guess at the structure, which DFT may not use (18 atoms): 8 s on 4 vCPUs (AMD EPYC).", "The learned potential PET-OMat, screening and relaxations of candidate slabs, 3 runs (at most 128 atoms): from 27 s (1 face) to 7.3 min (13 faces) on 16 vCPUs (AMD EPYC), summing to 9.0 min.", "r²SCAN relaxation in a fixed cell, 6 runs (cell with vacuum): from 47 s (36 atoms, 12 k-points, 5 steps) to 2.6 min (108 atoms, 6 k-points, 4 steps) on 16 vCPUs (Intel Xeon), summing to 8.8 min.", "r²SCAN single point, 10 runs: from 33 s (36 atoms, 48 k-points) to 4.2 min (54 atoms, 52 k-points, cell with vacuum) on 16 vCPUs (Intel Xeon), summing to 15 min.", "r²SCAN single point, 6 runs: from 28 s (18 atoms, 12 k-points, cell with vacuum) to 54 s (36 atoms, 4 k-points, cell with vacuum) on 4 vCPUs (Intel Xeon), summing to 4.3 min.", "r²SCAN single point with band energies, 3 runs (cell with vacuum): from 2.1 min (54 atoms, 14 k-points, bands at 21 k-points) to 5.8 min (108 atoms, 8 k-points, bands at 14 k-points) on 16 vCPUs (Intel Xeon), summing to 10 min.", "r²SCAN single point with band energies, 2 runs (18 atoms, bands at 1 k-point): 21 s (32 k-points) and 28 s (64 k-points) on 4 vCPUs (Intel Xeon).", "HSE06 single point with band energies (18 atoms, 32 k-points, bands at 2 k-points): 29 s on 32 vCPUs (Intel Xeon).", "HSE06 single point, 3 runs (cell with vacuum): from 64 s (18 atoms, 12 k-points) to 7.4 min (72 atoms, 4 k-points) on 16 vCPUs (Intel Xeon), summing to 10 min.", "Together these used 15 vCPU-hours.", "These runs were for 4 cuts of its faces together."]}}